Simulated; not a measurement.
{"formula": "Rb2RuO4", "space_group": "Pnma", "property": "relaxed structure and formation energy", "method": {"name": "r²SCAN", "program": "dft", "known_error": "On oxides and halides in our tests, it missed measured formation enthalpies by 0.07 eV per atom and volumes by 1% on average. Its competing phases and elements may have used any of our builds. Put on one zero, their energies agreed within 0.13 meV per atom in nine of ten, but about one magnetic run in fifty ended in another state."}, "notes": ["A learned potential took the relaxation's first steps, and DFT finished it. No distortion of lower symmetry was looked for, except any that an order of spins or orbitals brings, so the crystal may be unstable against one.", "The hull is built from a list of measured and predicted phases of these elements, in the same method. Most of those were relaxed by a learned potential and then loosely by DFT, which in a few left the potential's cell as it was.", "In our tests the cohesive energies of 22 transition metals missed by 0.4 eV per atom on average, and a compound carries its elements' errors in proportion.", "A label such as Rb1 counts that element's sites, in the structure's order.", "The formation energy is relative to bcc Rb, hcp Ru and O₂ molecules.", "Its gap is called direct or indirect in the zone of the magnetic cell, which is twice as large as the crystal's primitive cell and folds its bands.", "The calculation leaves out spin–orbit coupling, which is strong on Ru, and can change or remove the moments, and with them the order and any gap.", "r²SCAN can choose the wrong magnetic order, or give one to a crystal that really has none."], "caution": "Some of these results are doubtful; see the notes after them.", "values": {"formation_energy_eV_per_atom": -1.476, "energy_above_hull_meV_per_atom": 0, "cohesive_energy_eV_per_atom": 4.21, "band_gap_eV": 1.37, "gap_is_direct": true, "least_direct_gap_eV": 1.37, "density_g_per_cm3": 4.01, "volume_Å3_per_atom": 19.86, "magnetic_order": "antiferromagnetic", "kind_of_order_is_decided_in_this_method": true, "net_moment_μB_per_formula_unit": 0.0, "dimensions_of_bonding": 3, "is_polar": false, "nearest_neighbours_Å": {"Ru–O": 1.76, "Rb–O": 2.78}, "neighbours": {"Rb1": "9 O at 2.86 to 3.42 Å", "Rb2": "10 O at 2.78 to 3.49 Å [1 more O at 4.01 Å]", "Ru": "4 O (1 at 1.76, 2 at 1.77 and 1 at 1.78 Å) [RuO₄ tetrahedron]", "O1": "1 Ru at 1.78 Å and 5 Rb at 2.91 to 3.31 Å", "O2": "1 Ru at 1.76 Å and 4 Rb (1 at 2.78, 1 at 3.10 and 2 at 3.42 Å)", "O3": "1 Ru at 1.77 Å and 5 Rb at 2.86 to 3.49 Å"}, "shortest_distances_of_other_pairs_Å": {"Rb–Ru": 3.56}, "lowest_mixture_of_other_formulas": [{"formula": "Rb3Ru2O8", "space_group": "R-3m", "share_of_atoms": 0.557, "formation_energy_eV_per_atom": -1.386, "structure_is_from": "Alexandria"}, {"formula": "Rb4RuO5", "space_group": "P-1", "share_of_atoms": 0.286, "formation_energy_eV_per_atom": -1.461, "structure_is_by_analogy": true}, {"formula": "Rb3Ru2O6", "space_group": "R3", "share_of_atoms": 0.157, "formation_energy_eV_per_atom": -1.443, "structure_is_by_analogy": true}], "energy_above_that_mixture_meV_per_atom": -60}, "structure": {"cell": {"a": 8.098, "b": 6.219, "c": 11.041}, "sites": [["Rb", "4c", 0.007, 0.25, 0.2045], ["Rb", "4c", 0.342, 0.25, 0.9203], ["Ru", "4c", 0.2811, 0.25, 0.5778], ["O", "4c", 0.1956, 0.25, 0.4291], ["O", "4c", 0.4984, 0.25, 0.5758], ["O", "8d", 0.2024, 0.0182, 0.6513]], "relaxed_in": "r²SCAN", "before_relaxation": {"source": "a calculated one from the Materials Project", "space_group": "Pnma", "cell": {"a": 8.104, "b": 6.215, "c": 11.008}, "sites": [["Rb", "4c", 0.007, 0.25, 0.2039], ["Rb", "4c", 0.3417, 0.25, 0.92], ["Ru", "4c", 0.2804, 0.25, 0.5784], ["O", "4c", 0.1937, 0.25, 0.4293], ["O", "4c", 0.4982, 0.25, 0.5756], ["O", "8d", 0.2022, 0.0177, 0.6528]]}}, "notes_on_the_results": {"notes": ["In a separate calculation of its elastic constants at 0 K, a strain lowered the structure's energy, so it came out mechanically unstable. These values are for it undistorted.", "Learned potentials relaxed some other structures of this formula and put them higher, and DFT didn't calculate them, so one may still be lower. The nearest is in space group P2_1/c, and is estimated to lie about 15 meV per atom higher.", "The relaxed crystal is itself among the listed phases, one from the Materials Project, and the Materials Project or the COD lists a sample in its space group.", "Without a U, the gap in r²SCAN of a compound with moments on an open d shell can be several times too narrow."]}, "run_times": {"relaxation_and_ground_state": ["The learned potential PET-MAD, first guess at the structure, which DFT may not use (28 atoms): 15 s on 4 vCPUs (AMD EPYC).", "r²SCAN single point, 16 runs: from 17 s (28 atoms, 16 k-points, light settings) to 2.3 min (28 atoms, 96 k-points, spin-polarised) on 4 vCPUs, summing to 12 min.", "r²SCAN single point (56 atoms, 48 k-points, spin-polarised): 4 s on one H100 GPU.", "r²SCAN relaxation (28 atoms, 24 k-points, spin-polarised, 5 steps): 45 s on 4 vCPUs (Intel Xeon 6975P-C).", "r²SCAN single point with band energies, 3 runs (56 atoms, 48 k-points, spin-polarised): from 4 s (bands at 10 k-points) to 6 s (bands at 57 k-points) on one H100 GPU, summing to 15 s.", "Together these used 53 vCPU-minutes and 19 s of an H100."]}}